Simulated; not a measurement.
{"formula": "Ca4Al6O12Te", "space_group": "I-43m", "property": "vacancy", "of": {"defect": "Al vacancy", "charge": 0}, "method": {"name": "r²SCAN supercell, relaxed in a fixed cell", "program": "dft", "known_error": "In 25 pure metals the vacancy's energy was 0.3 eV from the measured one on average and up to 1.1 eV off, and five vacancies other than O's in compounds with a gap were 0.2 to 1.1 eV too low; no alloy or metallic compound was checked, and of magnetic compounds only two oxides, whose O vacancies were 0.3 and 0.9 eV too high."}, "notes": ["It is in a supercell of 92 atoms that repeats every 13.0 Å.", "In the compound the chemical potential of Al is at most its element's, and wherever it is lower, the vacancy costs less by as much.", "Only the neutral defect was calculated, though in a crystal with a gap a charged one may cost less.", "The values leave out spin–orbit coupling.", "The remaining notes are on the crystal's structure and ground state.", "The gap in r²SCAN is typically 20 to 30% too narrow, by our tests.", "With spin–orbit coupling a gap in r²SCAN is usually too narrow, so it needn't be nearer the real one than the gap without."], "caution": "Some of these results are doubtful; see the notes after them.", "structure": {"cell": {"a": 9.161}, "sites": [["Ca", "8c", 0.1968, 0.1968, 0.1968], ["Al", "12d", 0.25, 0.5, 0], ["O", "24g", 0.1504, 0.1504, 0.4371], ["Te", "2a", 0, 0, 0]], "relaxed_in": "r²SCAN", "starting_structure": "a calculated one from the Materials Project"}, "values": {"formation_energy_with_its_atom_put_in_its_element_eV": 12.91, "the_same_with_no_atom_moved_eV": 14.57, "element_as": "fcc Al (space group Fm-3m)", "change_of_net_moment_muB": 1.0}, "ground_state": {"method": "r²SCAN", "program": "dft", "energy_above_hull_meV_per_atom": 0, "magnetic_order": "none"}, "notes_on_the_results": {"notes": ["Relaxing moves the nearest atoms: 4 O by between 0.06 Å inwards and 0.22 Å outwards. That counts only the distance from the site, and the whole move is up to 1.00 Å. The distances that shorten by 0.4 Å or more, to under 3.6 Å, are 2 Ca–O from 3.09 to 2.25 Å, 1 O–O from 2.99 to 1.46 Å, 2 Al–O from 3.96 to 2.82 Å, 2 Al–O from 3.96 to 3.35 Å and 2 O–O from 3.90 to 3.17 Å.", "The crystal's gap in r²SCAN is 3.67 eV, and the vacancy leaves 1.0 holes in the valence band or near it.", "Many real oxides, nitrides and halides trap a hole on one or two anions beside a cation's vacancy, and a functional without exact exchange tends to spread it. So such a vacancy's empty levels may lie much deeper in the gap, and nothing here shows that it is a shallow acceptor.", "A learned potential (PET-OMat) finds the crystal itself ready to distort, which may be its own error, so DFT started from the undistorted crystal. There was no general search for other minima, and one may be lower. Three further starting structures for DFT had a new bond between two of the vacancy's anions, or one anion moved into the empty site. One of the first kind gave the lowest form. Also relaxed: the same site from the undistorted crystal, at the same energy (its largest move is O's 0.67 Å and its shortest new contact is Ca–O at 2.30 Å); the same site from a starting structure with bonded anions, 0.06 eV higher (its largest move is O's 1.01 Å and its shortest new contact is O–O at 1.49 Å)."]}, "run_times": {"this_property": ["The learned potential PET-OMat, relaxations of a supercell with a vacancy (91 atoms, 1 defect position): 2.0 min on 16 vCPUs (AMD EPYC).", "r²SCAN relaxation in a fixed cell, 9 runs (4 k-points): from 28 s (92 atoms, 7 steps) to 85 s (91 atoms, 15 steps) on 16 vCPUs (AMD EPYC), summing to 8.1 min.", "r²SCAN single point, 12 runs (91 atoms): from 23 s (4 k-points, spin-polarised) to 2.6 min (16 k-points, spin-polarised) on 16 vCPUs (AMD EPYC), summing to 11 min.", "r²SCAN single point, 2 runs (23 atoms): 10 s (16 k-points) and 13 s (4×4×4 k-mesh) on 4 vCPUs (AMD EPYC).", "Together these used 5.6 vCPU-hours.", "Its runs, timed or not, include those on the perfect crystal, but not any shared ones behind its element's energy."]}}